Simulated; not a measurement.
{"formula": "C12H10CoN2O6", "space_group": "C2/c", "property": "relaxed structure and formation energy", "method": {"name": "r²SCAN+rVV10", "program": "dft", "known_error": "On molecular and organic crystals with hydrogen in our tests, none with a Hubbard U, it put 14 formation energies 0.1 eV per atom below their measured enthalpies, and made volumes 5% too small, on average. Its competing phases and elements may have used one too. Put on one zero, their energies agreed within 0.13 meV per atom in nine of ten, but about one magnetic run in fifty ended in another state."}, "notes": ["The hull is built from a list of measured and predicted phases of these elements, in the same method. Most of those were relaxed by a learned potential and then loosely by DFT, which in a few left the potential's cell as it was.", "In our tests the cohesive energies of 22 transition metals missed by 0.4 eV per atom on average, and a compound carries its elements' errors in proportion.", "The formation energy leaves out zero-point energy, which matters with so much hydrogen.", "An organic compound can lie far above the hull and still keep, since its bonds change only over high barriers.", "The groups are judged by their atoms' distances, and leave out bonds to metals.", "A label such as H1 counts that element's sites, in the structure's order.", "The formation energy is relative to N₂ molecules, H₂ molecules, ferromagnetic fcc Co (lower in r²SCAN+rVV10 than its usual form), graphite and O₂ molecules.", "Our list of phases has no other structure of this formula, so none was compared.", "Its gap is called direct or indirect in the zone of the magnetic cell, which is twice as large as the crystal's primitive cell and folds its bands.", "Without a U, the gap in r²SCAN+rVV10 of a compound with moments on an open d shell can be several times too narrow.", "r²SCAN+rVV10 can choose the wrong magnetic order, or give one to a crystal that really has none."], "structure": {"cell": {"a": 11.088, "b": 7.823, "c": 12.848, "beta": 99.31}, "sites": [["N", "8f", 0.0654, 0.0896, 0.3428], ["H", "8f", 0.1262, 0.2962, 0.0268], ["H", "8f", 0.1509, 0.2392, 0.4635], ["H", "8f", 0.1872, 0.4354, 0.2022], ["H", "8f", 0.2133, 0.0112, 0.084], ["H", "8f", 0.2492, 0.2654, 0.2602], ["Co", "4e", 0, 0.2943, 0.25], ["C", "8f", 0.0229, 0.3748, 0.6476], ["C", "8f", 0.0285, 0.0667, 0.8061], ["C", "8f", 0.0437, 0.2084, 0.874], ["C", "8f", 0.1127, 0.1879, 0.9738], ["C", "8f", 0.1277, 0.1087, 0.4399], ["C", "8f", 0.1585, 0.0288, 0.0069], ["O", "8f", 0.0391, 0.4891, 0.3631], ["O", "8f", 0.1374, 0.3654, 0.6712], ["O", "8f", 0.1776, 0.3117, 0.2142]], "relaxed_in": "r²SCAN+rVV10", "before_relaxation": {"source": "a measured one from the Crystallography Open Database", "space_group": "C2/c", "cell": {"a": 11.373, "b": 7.863, "c": 13.162, "beta": 100.92}, "sites": [["N", "8f", 0.0659, 0.087, 0.3417], ["H", "8f", 0.125, 0.2807, 0.0162], ["H", "8f", 0.1515, 0.2137, 0.4619], ["H", "8f", 0.176, 0.4111, 0.2057], ["H", "8f", 0.2051, 0.0159, 0.0688], ["H", "8f", 0.2314, 0.2724, 0.255], ["Co", "4e", 0, 0.2966, 0.25], ["C", "8f", 0.0224, 0.3746, 0.6494], ["C", "8f", 0.029, 0.0679, 0.8063], ["C", "8f", 0.0425, 0.208, 0.8728], ["C", "8f", 0.1105, 0.1878, 0.9719], ["C", "8f", 0.1275, 0.1053, 0.4385], ["C", "8f", 0.1562, 0.03, 0.0043], ["O", "8f", 0.0391, 0.4913, 0.3618], ["O", "8f", 0.1338, 0.3653, 0.6729], ["O", "8f", 0.1747, 0.3092, 0.2165]]}}, "values": {"formation_energy_eV_per_atom": -0.447, "energy_above_hull_meV_per_atom": 179, "cohesive_energy_eV_per_atom": 5.21, "band_gap_eV": 1.68, "gap_is_direct": true, "least_direct_gap_eV": 1.68, "density_g_per_cm3": 2.04, "volume_Å3_per_atom": 8.87, "magnetic_order": "antiferromagnetic", "kind_of_order_is_decided_in_this_method": true, "net_moment_μB_per_formula_unit": 0.0, "covalent_groups_of_non_metals_per_formula_unit": {"C12H6N2O4": 1, "H2O": 2}, "dimensions_of_bonding": 1, "is_polar": false, "nearest_neighbours_Å": {"H–O": 0.98, "H–C": 1.08, "C–O": 1.26, "N–C": 1.33, "C–C": 1.38, "N–Co": 2.06}, "neighbours": {"N": "2 C at 1.33 and 1.35 Å (121° apart) and 1 Co at 2.06 Å", "H1, H2 and H4": "1 C at 1.08 Å", "H3 and H5": "1 O at 0.98 to 0.99 Å, facing 1 O at 1.68 to 1.74 Å (O–H···O 155 to 166°)", "Co": "2 N at 2.06 Å and 4 O at 2.10 Å [CoN₂O₄ octahedron, angles 78 to 100°]", "C1": "2 O at 1.26 Å (126° apart) and 1 C at 1.50 Å", "C2": "1 N at 1.35 Å and 2 C at 1.40 and 1.48 Å", "C3": "3 C (1 at 1.39, 1 at 1.40 and 1 at 1.50 Å)", "C4 and C6": "1 H at 1.08 Å and 2 C at 1.38 to 1.39 Å (C–C–C 118 to 120°)", "C5": "1 H at 1.08 Å, 1 N at 1.33 Å and 1 C at 1.38 Å (N–C–C 122°)", "O1": "1 C at 1.26 Å and 1 Co at 2.10 Å (C–O–Co 119°)", "O2": "1 C at 1.26 Å", "O3": "2 H at 0.98 and 0.99 Å (111° apart) and 1 Co at 2.10 Å"}, "lowest_mixture_of_other_formulas": [{"formula": "(NH4)4(CO3)(HCO3)2·H2O", "space_group": "Fmm2", "share_of_atoms": 0.398, "formation_energy_eV_per_atom": -0.915, "structure_is_from": "the Materials Project"}, {"formula": "C", "share_of_atoms": 0.344}, {"formula": "(NH4)2CO3·H2O", "space_group": "Pnma", "share_of_atoms": 0.183, "formation_energy_eV_per_atom": -0.855, "structure_is_from": "OQMD"}, {"formula": "Co3O4", "space_group": "Fd-3m", "share_of_atoms": 0.075, "formation_energy_eV_per_atom": -1.409, "structure_is_from": "the Materials Project"}], "energy_above_that_mixture_meV_per_atom": 179}, "measured": ["Measured at an unlisted temperature: a = 11.373 Å, b = 7.863 Å, c = 13.162 Å and β = 100.92° (Zhang et al., Acta Crystallographica C, 2002; COD 2013098). The relaxed volume is 4.8% smaller. In the measured cell, the relaxed fractional coordinates put every atom but H within 0.06 Å of its measured place, and every H within 0.24 Å. A measured place of H is often rough, above all where it was found with X-rays, which hardly see H and put it too near the atom that it is bonded to."], "notes_on_the_results": {"notes": ["DFT reaches this structure both by itself and after a learned potential has taken the relaxation's first steps. No distortion of lower symmetry was looked for, except any that an order of spins or orbitals brings, so the crystal may be unstable against one.", "The strongest bonds, judged by their lengths, form chains, and the shortest contact between those is H–O at 1.74 Å. Between atoms other than H it is O–O at 2.70 Å."]}, "run_times": {"relaxation_and_ground_state": ["The learned potential PET-OMat, first guess at the structure, which DFT may not use (62 atoms): 37 s on 4 vCPUs (AMD EPYC).", "r²SCAN+rVV10 single point, 15 runs: from 7 s (62 atoms, 16 k-points, light settings) to 23 s (124 atoms, 8 k-points, spin-polarised, light settings) on 16 vCPUs (AMD EPYC), summing to 4.0 min.", "r²SCAN+rVV10 relaxation, 6 runs (spin-polarised): from 14 s (62 atoms, 18 k-points, 2 steps) to 2.1 min (124 atoms, 50 k-points, 2 steps) on 16 vCPUs, summing to 5.1 min.", "r²SCAN+rVV10 single point with band energies, 2 runs (124 atoms, 50 k-points, spin-polarised): 2.8 min (bands at 52 k-points) and 3.6 min (bands at 78 k-points) on 16 vCPUs (AMD EPYC).", "Together these used 4.2 vCPU-hours."]}}